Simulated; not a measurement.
{"formula": "La2Bi4O9", "space_group": "C2", "property": "large polarons", "method": {"name": "r²SCAN, by Fröhlich's model and Feynman's solution of it, from the band masses, the Born charges and the vibrations at Γ", "program": "dft", "known_error": "In our tests on six simple semiconductors and halides, the electrons' coupling lay within 20% of the value that follows from measurements in five (listed by Devreese, arXiv:cond-mat/0004497) and was half of it in CuCl (whose measured phonon we took from memory), and holes, edges of d or f bands and compounds of Pb, Bi or Po weren't tested."}, "notes": ["Spin–orbit coupling is left out. Where an edge is made of the levels of Bi, other than s levels, it can change that carrier's mass severalfold, and the other values change with the mass.", "Masses are in electron masses, at the polar phonons' energy from each band edge, and α is the Fröhlich coupling. The model leaves out short-range forces, which can trap a carrier whatever its α.", "Here k is in the reciprocal vectors of the cell that is given.", "The remaining notes are on the crystal's structure and ground state.", "The gap in r²SCAN is typically 20 to 30% too narrow, by our tests."], "caution": "Some of these results are doubtful; see the notes after them.", "structure": {"cell": {"a": 18.259, "b": 4.041, "c": 6.92, "beta": 97.52}, "sites": [["La", "4c", 0.2437, 0, 0.751], ["Bi", "4c", 0.0774, 0.5328, 0.8745], ["Bi", "4c", 0.0857, 0.997, 0.347], ["O", "2a", 0, 0.9271, 0], ["O", "4c", 0.1024, 0.9452, 0.6813], ["O", "4c", 0.1066, 0.5106, 0.2102], ["O", "4c", 0.1959, 0.4992, 0.9106], ["O", "4c", 0.2016, 0.0071, 0.3874]], "relaxed_in": "r²SCAN", "starting_structure": "a calculated one from the Alexandria database"}, "values": {"electron_frohlich_coupling": null, "electron_polaron_binding_meV": null, "electron_polaron_mass_m_e": null, "hole_frohlich_coupling": 5.33, "hole_polaron_binding_meV": 279, "hole_polaron_mass_m_e": null, "mean_longitudinal_polar_phonon_meV": 49}, "ground_state": {"method": "r²SCAN", "program": "dft", "energy_above_hull_meV_per_atom": 58, "magnetic_order": "none"}, "notes_on_the_results": {"notes": ["ε∞ is 5.50 and ε₀ is 39.9, and 1/ε∞ − 1/ε₀, as a mean over directions, is 0.154. The longitudinal polar modes that screen most lie between 21 and 72 meV. One mean stands for them only roughly.", "Electrons, at the zone-boundary point k = (0.5, 0.5, −0.5): their bands are flat in some direction, so they have no mass, and the model doesn't apply.", "Holes, at the zone-boundary point k = (0.5, 0.5, 0): the conductivity mass is 2.1, and α uses ⟨√m⟩² = 3.8. Summed over the polar modes, α is 5.33, and with a mean phonon of 48 meV the length √(ħ/2mω) is 4.6 Å. The polaron is bound by 279 meV, and its mass is 72. With the band's anisotropy, the coupling is taken to add to the polaron's mass as α = 8.13 would in a round band. By direction and band, the masses run from about 0.81 to 52 or more, so one mass stands for them only roughly. The polaron's mass counts as no value, since at so strong a coupling it rises steeply with any error in α, and the carrier may trap itself."]}, "run_times": {"this_property": ["r²SCAN DFPT Γ-point phonons, permittivity and Born charges with their ground state (15 atoms, 80 k-points, further k-points of its own for the field's response): 3.6 min on 4 vCPUs (AMD EPYC 9R45).", "r²SCAN single point with band energies, 2 runs (15 atoms, 36 k-points, bands at 189 k-points): 20 to 22 s each on 16 vCPUs (AMD EPYC).", "r²SCAN single point with band energies, 3 runs (15 atoms, 36 k-points, bands at 5 k-points): 12 to 13 s each on 4 vCPUs (AMD EPYC), summing to 37 s.", "Together these used 28 vCPU-minutes."]}}